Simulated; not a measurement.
{"formula": "Tl2ThTe3", "space_group": "C2/m", "property": "spin–orbit splittings at the band edges", "method": {"name": "r²SCAN with spin–orbit coupling", "program": "dft", "known_error": "In our tests on 11 semiconductors with no atom heavier than tellurium, r²SCAN's split-off energies were typically 5% under the measured ones (in Carrier and Wei, arXiv:cond-mat/0403409), while its gaps are usually too narrow, and its spin splittings have had only one test against measurement (Sakano et al., arXiv:1205.3005)."}, "notes": ["The bands, and so the gap, were made self-consistent with spin–orbit coupling, with no atom moved.", "The crystal has an inversion, which with time reversal keeps every level twofold, so no band's spins are split.", "Coordinates of k are in the reciprocal axes of the conventional cell.", "The remaining notes are on the crystal's structure and ground state.", "The gap in r²SCAN+rVV10 is typically 20 to 30% too narrow, by our tests.", "With spin–orbit coupling a gap in r²SCAN+rVV10 is usually too narrow, so it needn't be nearer the real one than the gap without."], "structure": {"cell": {"a": 8.065, "b": 13.786, "c": 8.372, "beta": 108.04}, "sites": [["Tl", "2a", 0, 0, 0], ["Tl", "2d", 0, 0.5, 0.5], ["Tl", "4g", 0, 0.3443, 0], ["Th", "4h", 0, 0.1687, 0.5], ["Te", "4i", 0.2139, 0, 0.7172], ["Te", "8j", 0.2422, 0.18, 0.269]], "relaxed_in": "r²SCAN+rVV10", "starting_structure": "a calculated one from the Alexandria database"}, "values": {"r²SCAN_gap_without_the_coupling_eV": 1.61, "r²SCAN_gap_with_the_coupling_eV": 1.42, "valence_top_at": "zone-boundary point k = (0, 0, 0.5)", "conduction_bottom_at": "near k = (0.4, 0, −0.44)", "valence_spin_splitting_meV": 0, "valence_spin_splitting_coefficient_α_eV_Å": 0, "conduction_spin_splitting_meV": 0, "conduction_spin_splitting_coefficient_α_eV_Å": 0}, "ground_state": {"method": "r²SCAN+rVV10", "program": "dft", "energy_above_hull_meV_per_atom": 0, "magnetic_order": "none"}, "notes_on_the_results": {"notes": ["Without the coupling, neither edge is a threefold level that lies clear of the other bands, so no split-off energy is given."]}, "run_times": {"this_property": ["r²SCAN single point, 2 runs (12 atoms): 14 s (3×3×3 k-mesh) and 16 s (100 k-points) on 4 vCPUs.", "r²SCAN single point with band energies, 2 runs (12 atoms, 3×3×3 k-mesh): 29 s (bands at 58 k-points) and 62 s (bands at 81 k-points) on 4 vCPUs (Intel Xeon).", "r²SCAN+SOC single point with band energies (12 atoms, 3×3×3 k-mesh, with a search for the band edges over many further k-points): 23 s on 16 vCPUs (Intel Xeon).", "Together these used 14 vCPU-minutes."]}}